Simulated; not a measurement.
{"formula": "Tl3TiOF5", "space_group": "P1", "property": "refractive index and optical absorption", "method": {"name": "r²SCAN by independent particles, moved to HSE06's gap, without excitons, local fields, phonons or spin–orbit coupling", "program": "dft", "known_error": "In our tests on 54 crystals with direct gaps over 1.2 eV, it missed the refractive index measured below the gap by 3% on average, while Abbe numbers were about a quarter too high, and absorption near the edge was often only half the measured."}, "notes": ["If p, d or f levels of Tl form a band edge, spin–orbit coupling mixes them, which can brighten a weak or forbidden transition, though not one that parity forbids, and can shrink the spread between polarisations.", "The onsets share the error of HSE06's gap. In our tests on 35 oxides of early transition metals to which it gave over 4 eV, HSE06's gap was always wider than the measured one, mostly an edge of absorption, by 1.0 eV on average.", "In our tests on five halides of Tl or Pb, HSE06's gap with the coupling was 0.4 to 1.0 eV narrower than the measured one.", "Coordinates of k are in the reciprocal axes of the conventional cell.", "The remaining notes are on the crystal's structure and ground state.", "In a wide-gap oxide of Ti, V, Nb, Ta, Mo or W, the gap in r²SCAN is typically 0 to 15% below the measured edge of absorption, by our tests.", "With spin–orbit coupling a gap in r²SCAN is usually too narrow, so it needn't be nearer the real one than the gap without."], "caution": "Some of these results are doubtful; see the notes after them.", "values": {"refractive_index_at_long_wavelengths": 1.89, "electronic_permittivity": 3.58, "refractive_index_at_589_nm": 1.94, "refractive_index_at_589_nm_by_polarisation": {"at 34° from c": 1.89, "at 41° from b": 1.91, "at 18° from a": 2.02}, "birefringence_at_long_wavelengths": 0.113, "birefringence_at_589_nm": 0.128, "abbe_number": 27, "onset_of_direct_absorption_at_1_per_μm_eV": 4.94, "onset_above_band_gap_eV": 0.44, "onset_of_direct_absorption_at_10_per_μm_eV": 5.32, "direct_absorption_at_589_nm_per_μm": 0, "efficiency_of_an_ideal_solar_cell_0.5_μm_thick_by_direct_absorption_percent": 0.0}, "structure": {"cell": {"a": 6.014, "b": 6.119, "c": 6.61, "alpha": 64.4, "beta": 63.58, "gamma": 60.93}, "sites": [["Tl", "1a", 0, 0, 0], ["Tl", "1a", 0.2285, 0.2534, 0.2861], ["Tl", "1a", 0.477, 0.52, 0.5585], ["Ti", "1a", 0.7595, 0.7709, 0.7658], ["O", "1a", 1.0018, 0.9044, 0.6442], ["F", "1a", 0.4627, 0.606, 0.916], ["F", "1a", 0.4771, 0.046, 0.9048], ["F", "1a", 0.6192, 0.9245, 0.505], ["F", "1a", 0.8355, 0.5791, 0.0596], ["F", "1a", 0.9813, 0.4615, 0.6578]], "relaxed_in": "r²SCAN", "starting_structure": "a guess, made by putting other elements into another crystal's structure, and relaxing or resizing it with learned potentials"}, "ground_state": {"method": "r²SCAN", "program": "dft", "energy_above_hull_meV_per_atom": 0, "magnetic_order": "none"}, "notes_on_the_results": {"notes": ["Every transition is moved up by 1.06 eV, which makes the least direct gap 4.92 eV, as in HSE06. The band gap in HSE06 is 4.50 eV, and without phonons nothing is absorbed between the two.", "The transition across r²SCAN's least direct gap, at the zone-boundary point k = (0, 0.5, 0), is weak: its Kane energy 2|p|²/m is 0.26 eV, as a mean over polarisations. The first transition at that point whose mean Kane energy is 1 eV or more lies 0.40 eV higher.", "Some polarisation reaches 1 per μm at 4.92 eV, and at 5.04 eV all of them do, a spread of 0.13 eV. The first polarisation lies at 18° from c and the last at 57° from b, 78° apart.", "Up to 12 eV, the mean ε₂, smoothed by 0.1 eV, has peaks of 5.1 at 5.9 eV and 4.4 at 7.8 eV.", "The mean indices, the absorption, its onsets and the efficiency are from n and k averaged over the three principal polarisations, whose permittivities are the eigenvalues of the complex tensor. The electronic permittivity is the mean of those eigenvalues in the static limit, and so needn't be the mean index squared.", "Spin–orbit coupling, which is left out, narrows the least direct gap by 0.16 eV, and may move the onsets by as much."]}, "run_times": {"this_property": ["HSE06 single point with band energies (10 atoms, 3×3×3 k-mesh, bands at 9 k-points): 9 s on 16 vCPUs (AMD EPYC).", "HSE06 single point with band energies, 2 runs (10 atoms, 3×3×3 k-mesh): 26 s (bands at 6 k-points) and 44 s (bands at 2 k-points) on 16 vCPUs (Intel Xeon).", "r²SCAN single point with independent-particle optics (10 atoms, 80 k-points, 40-point k-mesh for the optics, 88 bands, k·p interpolation between the k-points): 84 s on 4 vCPUs (Intel Xeon).", "r²SCAN single point with independent-particle optics (10 atoms, 80 k-points, 1 k-point for the optics, 25 empty bands): 33 s on 4 vCPUs (Intel Xeon).", "Together these used 29 vCPU-minutes.", "Of these, the runs added for an absorption spectrum (methods run: r²SCAN) used 7.8 vCPU-minutes.", "A calculation may also rest on runs that weren't added for it."]}}